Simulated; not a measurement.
{"formula": "NaDySe2", "space_group": "R-3m", "property": "dielectric response", "method": {"name": "r²SCAN perturbation theory for the field, and r²SCAN+rVV10 finite displacements for the vibrations, at 0 K", "program": "our DFT code", "known_error": "In our tests against measurements, in r²SCAN, electronic permittivities of main-group and closed-shell compounds were typically 4% too high (65 crystals), and static ones under 20 were 4% off (85, mostly measured at room temperature), but no tested crystal had 4f in the core without being an oxide."}, "notes": ["The indices and the reflectance, at normal incidence, hold well below the gap and above the vibrations, and the polarisability is by Clausius and Mossotti's relation. A single permittivity is a mean over directions, and the single index and the reflectance follow from the mean electronic permittivity. The principal indices are listed lowest first, and the birefringence is their spread.", "Tensors have x along a and y in the plane of a and b, and a Born tensor is that of the atom at its site's listed position, with a row for each direction of the field.", "The listed frequencies are harmonic, at Γ and transverse, with each degenerate set given once. Stability away from Γ wasn't calculated.", "The remaining notes are on the crystal's structure and ground state.", "Dy is calculated as trivalent, with its 4f electrons held in the core, so their moment and levels are left out. Its PAW file is pslibrary's, regenerated with an added f projector that was set by agreement with VASP.", "The gap in r²SCAN+rVV10 is usually too narrow, but the 4f levels that are left out, above all Pr's and Tb's, can really lie inside a wide gap, and make the real one narrower still."], "values": {"static_permittivity": 13.0, "electronic_permittivity": 5.49, "ionic_permittivity": 7.49, "refractive_index": 2.34, "principal_refractive_indices": [2.139, 2.44, 2.44], "birefringence": 0.301, "reflectance_below_the_gap": 0.162, "electronic_polarisability_Å3_per_formula_unit": 14.3, "static_permittivity_tensor": [[15.1, 0, 0], [0, 15.1, 0], [0, 0, 8.75]], "electronic_permittivity_tensor": [[5.95, 0, 0], [0, 5.95, 0], [0, 0, 4.57]], "born_charges_e": [{"site": "Na", "mean": 1.26, "tensor": [[1.07, 0, 0], [0, 1.07, 0], [0, 0, 1.65]]}, {"site": "Dy", "mean": 3.52, "tensor": [[4.28, 0, 0], [0, 4.28, 0], [0, 0, 1.98]]}, {"site": "Se", "mean": -2.39, "tensor": [[-2.68, 0, 0], [0, -2.68, 0], [0, 0, -1.81]]}], "infrared_active_frequencies_cm-1": [112, 147, 163, 192], "permittivity_that_each_adds": [2.12, 3.98, 1.39, 0.0], "other_optical_frequencies_cm-1": [135, 170], "highest_polar_longitudinal_frequency_cm-1": 225}, "structure": {"cell": {"a": 4.103, "c": 20.584}, "sites": [["Na", "3a", 0, 0, 0], ["Dy", "3b", 0, 0, 0.5], ["Se", "6c", 0, 0, 0.2442]], "relaxed_in": "r²SCAN+rVV10", "starting_structure": "a calculated one from the Materials Project"}, "ground_state": {"method": "r²SCAN+rVV10", "program": "our DFT code", "energy_above_hull_meV_per_atom": 0, "magnetic_order_without_4f_moments": "none"}, "notes_on_the_results": {"notes": ["Of the 7.49 that the ions add to the mean permittivity, 3.98 comes from the vibration at 147 cm⁻¹ (kinetic energy 58% Na and 34% Se), 2.12 from that at 112 cm⁻¹ (45% Dy, 35% Na and 20% Se) and 1.39 from that at 163 cm⁻¹ (46% Na, 40% Se and 14% Dy). The polar vibrations' mean frequency, weighted by what each adds and taken over inverse squares, is 136 cm⁻¹.", "The lowest optical vibration's kinetic energy is 45% Dy, 35% Na and 20% Se, and the highest one's 47% Na, 39% Dy and 14% Se.", "The structure's symmetry forbids piezoelectricity."]}, "run_times": {"this_property": ["Our DFT code, r²SCAN+rVV10 finite-difference Γ-point phonons with their ground state (4 atoms, 108 k-points): 12 min on 4 vCPUs (Intel Xeon).", "Our DFT code, r²SCAN DFPT permittivity and Born charges with their ground state (4 atoms, 108 k-points, 864-point k-mesh for the field's response in a reduced basis, 1,176-point k-mesh for the sum of the electric susceptibility): 3.4 min on 4 vCPUs (AMD EPYC).", "Together these used 60 vCPU-minutes."]}}